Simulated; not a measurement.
{"formula": "Cs4H2BrCl", "space_group": "P2/m", "property": "band gap", "method": {"name": "HSE06, without phonons or spin–orbit coupling, but for the values that name the coupling", "program": "dft"}, "notes": ["Coordinates of k are in the reciprocal axes of the conventional cell."], "values": {"band_gap_eV": 4.07, "gap_type": "indirect", "valence_top_at": "zone-boundary point k = (0.5, 0.5, 0)", "conduction_bottom_at": "zone-boundary point k = (0, 0, 0.5)", "least_direct_gap_eV": 4.12, "least_direct_gap_at": "zone-boundary point k = (0, 0, 0.5)", "band_gap_with_spin_orbit_eV": 4.07}, "structure": {"cell": {"a": 8.182, "b": 4.721, "c": 8.261, "beta": 109.27}, "sites": [["Cs", "2m", 0.2684, 0, 0.7837], ["Cs", "2n", 0.2477, 0.5, 0.222], ["H", "1a", 0, 0, 0], ["H", "1e", 0.5, 0.5, 0], ["Br", "1f", 0, 0.5, 0.5], ["Cl", "1g", 0.5, 0, 0.5]], "relaxed_in": "r²SCAN+rVV10", "starting_structure": "a calculated one from the Alexandria database"}, "ground_state": {"method": "r²SCAN+rVV10", "program": "dft", "energy_above_hull_meV_per_atom": 37, "band_gap_eV": 3.36, "magnetic_order": "none"}, "notes_on_the_results": {"notes": ["Spin–orbit coupling doesn't change the gap in r²SCAN on this structure, and so is taken not to change HSE06's."], "on_the_method": {"known_error": "In our tests on ten ionic halides to which it gave 4 to 6 eV, HSE06 was 1.1 to 2.6 eV narrower than the measured band gap."}}, "run_times": {"this_property": ["HSE06 single point with band energies (8 atoms, 16 k-points, bands at 2 k-points): 11 s on 16 vCPUs (Intel Xeon).", "r²SCAN single point, 2 runs (8 atoms): 7 s (32 k-points) and 8 s (120 k-points) on 4 vCPUs (AMD EPYC).", "r²SCAN single point with band energies (8 atoms, 32 k-points, bands at 90 k-points): 15 s on 16 vCPUs (Intel Xeon).", "r²SCAN single point with band energies (8 atoms, 32 k-points, bands at 51 k-points): 8 s on 4 vCPUs (AMD EPYC).", "r²SCAN+SOC single point with band energies (8 atoms, 32 k-points, with a search for the band edges over many further k-points): 8 s on 16 vCPUs (Intel Xeon).", "Together these used 11 vCPU-minutes.", "Of these, the runs added for a study of the band edges with spin–orbit coupling (methods run: r²SCAN, r²SCAN+SOC) used 7.7 vCPU-minutes.", "A calculation may also rest on runs that weren't added for it."]}}